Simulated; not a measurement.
{"formula": "YAu2", "space_group": "I4/mmm", "property": "electric field gradients and quadrupole couplings", "method": {"name": "r²SCAN", "program": "dft", "known_error": "These runs use's own PAW data, which differ from the ground state's."}, "notes": ["The gradients are for atoms at rest. Vzz is the tensor's principal value of largest size. A coupling is the size of eQVzz/h, for the isotope's tabulated quadrupole moment Q (Stone, IAEA, INDC(NDS)-0833, 2021).", "Spin–orbit coupling is left out, which can move the gradients at and beside Au. In our tests it moved some heavy elements' by next to nothing, and Bi's in Bi₂Se₃ by over half."], "caution": "Some of these results are doubtful; see the notes after them.", "values": {"sites": {"Y": {"Vzz_1e21_V_per_m2": -0.57, "asymmetry": 0.0}, "Au": {"Vzz_1e21_V_per_m2": -11.4, "asymmetry": 0.0, "Vzz_axis": "along c (along its bonds to Au and Y)", "isotope": "197Au", "quadrupole_coupling_size_MHz": 151, "highest_NQR_line_MHz": 75.4}}}, "structure": {"cell": {"a": 3.727, "c": 9.014}, "sites": [["Y", "2a", 0, 0, 0], ["Au", "4e", 0, 0, 0.3347]], "relaxed_in": "r²SCAN", "starting_structure": "a calculated one from the Materials Project"}, "ground_state": {"method": "r²SCAN", "program": "dft", "energy_above_hull_meV_per_atom": 0, "magnetic_order": "none"}, "notes_on_the_results": {"notes": ["By Löwdin's projections in the DFT code, Au's d orbitals hold 9.64 electrons, and dxy + dx²−y² − (dxz + dyz)/2 − dz² is +0.02, with z along the axis of Vzz. These counts move charge from anions to cations, so they compare only between sites with like neighbours, and to about 0.03 electron. A positive imbalance makes Vzz more positive, but uneven p orbitals, which aren't counted, often outweigh it.", "The gradient at Au is less sure than the known error says. Those of linear gold(I) were 11 to 38% too small, and those of square-planar gold(III) up to 1.9 mm/s off, most of all where the measured one is near zero.", "At Y, a coarser mesh of k-points may change the gradient by up to a quarter, or by 0.04 × 10²¹ V/m² where it is small."]}, "run_times": {"this_property": ["r²SCAN single point with electric field gradients (3 atoms, 16,200 k-points): 50 s on 4 vCPUs (Intel Xeon).", "r²SCAN single point with electric field gradients on a coarser k-mesh as a check (3 atoms, 6,561 k-points): 54 s on 4 vCPUs (Intel Xeon).", "r²SCAN single point (3 atoms, 3,888 k-points): 7 s on 4 vCPUs (AMD EPYC).", "Together these used 7.4 vCPU-minutes."]}}